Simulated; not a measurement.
{"formula": "Ca2Rh2InSn3", "space_group": "Cm", "property": "relaxed structure and formation energy", "method": {"name": "r²SCAN", "program": "dft", "known_error": "On alloys and other crystals with few anions or none in our tests, it missed measured formation enthalpies by 0.05 eV per atom and volumes by 1.5% on average. Its competing phases and elements may have used one too. Put on one zero, their energies agreed within 0.13 meV per atom in nine of ten, but about one magnetic run in fifty ended in another state."}, "notes": ["A learned potential took the relaxation's first steps, and DFT finished it. No distortion of lower symmetry was looked for, except any that an order of spins or orbitals brings, so the crystal may be unstable against one.", "The values with spin–orbit coupling rest on a further run, with no atom moved. All the others leave it out.", "The hull is built from a list of measured and predicted phases of these elements, in the same method. Most of those were relaxed by a learned potential and then loosely by DFT, which in a few left the potential's cell as it was.", "In our tests the cohesive energies of 22 transition metals missed by 0.4 eV per atom on average, and a compound carries its elements' errors in proportion.", "The states at the Fermi level are averaged over about 0.1 eV.", "A label such as Ca1 counts that element's sites, in the structure's order.", "The formation energy is relative to fcc Ca, fcc Rh, tetragonal In and grey Sn.", "Our list of phases has no other structure of this formula, so none was compared.", "r²SCAN puts grey tin, the reference for Sn, about 0.1 eV per atom too far below white tin, the metal (against the real difference in Mehl et al., arXiv:2010.07168). So a metal's formation energy can be about 0.1 eV too high for each Sn atom, as our fit to measured intermetallics also finds, with a wide scatter. That changes its energy above the hull only where elemental Sn is a competing phase."], "values": {"formation_energy_eV_per_atom": -0.692, "energy_above_hull_meV_per_atom": 0, "cohesive_energy_eV_per_atom": 4.1, "band_gap_eV": 0.0, "states_at_fermi_level_per_eV_per_atom": 0.39, "unenhanced_sommerfeld_coefficient_mJ_per_K2_per_mol_of_atoms": 0.92, "density_g_per_cm3": 7.07, "volume_Å3_per_atom": 22.21, "magnetic_order": "none", "formation_energy_with_spin_orbit_eV_per_atom": -0.691, "band_gap_with_spin_orbit_eV": 0.0, "states_at_fermi_level_with_spin_orbit_per_eV_per_atom": 0.39, "dimensions_of_bonding": 3, "is_polar": true, "nearest_neighbours_Å": {"Rh–Sn": 2.7, "Rh–In": 2.76, "Ca–Rh": 2.98}, "neighbours": {"Ca1": "3 Rh (1 at 2.98 and 2 at 3.26 Å), 8 Sn at 3.25 to 3.54 Å and 2 In at 3.26 Å", "Ca2": "3 Rh (1 at 3.00 and 2 at 3.25 Å), 7 Sn at 3.25 to 3.51 Å and 3 In (1 at 3.48 and 2 at 3.49 Å)", "Rh1": "5 Sn (1 at 2.72, 2 at 2.73 and 2 at 2.77 Å), 1 In at 2.76 Å and 3 Ca (1 at 2.98 and 2 at 3.26 Å)", "Rh2": "4 Sn (1 at 2.70 and 3 at 2.72 Å), 2 In at 2.80 Å and 3 Ca (1 at 3.00 and 2 at 3.25 Å)", "In": "3 Rh (1 at 2.76 and 2 at 2.80 Å), 4 Sn (1 at 3.02, 2 at 3.20 and 1 at 3.26 Å) and 5 Ca (2 at 3.26, 1 at 3.48 and 2 at 3.49 Å)", "Sn1": "3 Rh at 2.72 Å, 1 In at 3.02 Å, 3 Sn (1 at 3.22 and 2 at 3.24 Å) and 5 Ca (2 at 3.25, 1 at 3.44 and 2 at 3.51 Å)", "Sn2": "3 Rh (1 at 2.70 and 2 at 2.73 Å), 4 Sn (1 at 3.03, 1 at 3.22 and 2 at 3.24 Å) and 5 Ca (2 at 3.25, 1 at 3.45 and 2 at 3.49 Å)", "Sn3": "3 Rh (1 at 2.72 and 2 at 2.77 Å), 1 Sn at 3.03 Å, 3 In (2 at 3.20 and 1 at 3.26 Å) and 5 Ca (2 at 3.26, 1 at 3.44 and 2 at 3.54 Å)"}, "lowest_mixture_of_other_formulas": [{"formula": "CaRhSn2", "space_group": "Cmcm", "share_of_atoms": 0.667, "formation_energy_eV_per_atom": -0.697, "structure_is_from": "the Materials Project"}, {"formula": "Ca2Rh2In3Sn", "space_group": "Cm", "share_of_atoms": 0.333, "formation_energy_eV_per_atom": -0.653, "structure_is_from": "OQMD"}], "energy_above_that_mixture_meV_per_atom": -9}, "structure": {"cell": {"a": 10.785, "b": 4.384, "c": 7.516, "beta": 90.39}, "sites": [["Ca", "2a", 0, 0, 0], ["Ca", "2a", 0.1323, 0, 0.5016], ["Rh", "2a", 0.2761, 0, 0.9974], ["Rh", "2a", 0.8542, 0, 0.5091], ["In", "2a", 0.4218, 0, 0.2998], ["Sn", "2a", 0.4201, 0, 0.7011], ["Sn", "2a", 0.7103, 0, 0.8023], ["Sn", "2a", 0.7161, 0, 0.2051]], "relaxed_in": "r²SCAN", "before_relaxation": {"source": "a calculated one from the Open Quantum Materials Database", "space_group": "Cm", "cell": {"a": 10.777, "b": 4.406, "c": 7.612, "beta": 90.53}, "sites": [["Ca", "2a", 0, 0, 0], ["Ca", "2a", 0.136, 0, 0.5003], ["Rh", "2a", 0.2773, 0, 0.9968], ["Rh", "2a", 0.8562, 0, 0.5078], ["In", "2a", 0.4254, 0, 0.2988], ["Sn", "2a", 0.4235, 0, 0.701], ["Sn", "2a", 0.7105, 0, 0.8008], ["Sn", "2a", 0.7161, 0, 0.2044]]}}, "notes_on_the_results": {"notes": ["The relaxed crystal is itself among the listed phases, one from OQMD.", "No lower state came from starting with parallel or opposed spins."]}, "run_times": {"relaxation_and_ground_state": ["The learned potential PET-MAD, first guess at the structure, which DFT may not use (8 atoms): 12 s on 4 vCPUs (AMD EPYC).", "r²SCAN single point, 6 runs (8 atoms): from 14 s (200 k-points, light settings) to 38 s (200 k-points, spin-polarised, light settings) on 4 vCPUs (AMD EPYC), summing to 2.5 min.", "r²SCAN single point, 5 runs: from 14 s (8 atoms, 540 k-points) to 61 s (16 atoms, 96 k-points, spin-polarised, light settings) on 16 vCPUs, summing to 2.3 min.", "r²SCAN relaxation (8 atoms, 240 k-points, 5 steps): 17 s on 16 vCPUs (AMD EPYC).", "r²SCAN single point with band energies (8 atoms, 240 k-points, bands at 353 k-points): 21 s on 16 vCPUs (AMD EPYC).", "r²SCAN single point with density of states (8 atoms, 108 k-points, 864-point k-mesh for the density of states): 16 s on 16 vCPUs (AMD EPYC).", "r²SCAN+SOC single point with density of states (8 atoms, 108 k-points, 864-point k-mesh for the density of states): 65 s on 16 vCPUs (AMD EPYC).", "Together these used 79 vCPU-minutes."]}}